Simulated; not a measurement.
{"formula": "Ga2AsP", "space_group": "P-4m2", "property": "shifts of the vibrations at Γ with pressure", "method": {"name": "harmonic modes at Γ, from force constants by perturbation theory in r²SCAN, in cells with 2% less and more volume, with the shape and atoms relaxed", "program": "The DFT code, with our own scripts for the modes and their slopes", "known_error": "In our tests on 14 insulators without moments, half of 62 measured slopes, all under 10 cm⁻¹ per GPa, were met within 0.4, and nine in ten within 1.1."}, "notes": ["A Grüneisen parameter is −d ln ν/d ln V, and a slope is that times the frequency over the bulk modulus, both at zero pressure and 0 K.", "In our tests, two codes' Grüneisen parameters differed by up to 0.15 for lines above 170 cm⁻¹, and mostly by up to 0.4 for those from 90 to 150, and none under 90 was compared. For a line near 90 cm⁻¹ that pressure softens fast, they were −5.9 and −4.4.", "Polar modes are taken at their transverse frequencies.", "The remaining notes are on the crystal's structure and ground state.", "The gap in r²SCAN is typically 20 to 30% too narrow, by our tests."], "structure": {"cell": {"a": 3.929, "c": 5.559}, "sites": [["Ga", "2g", 0, 0.5, 0.2585], ["As", "1a", 0, 0, 0], ["P", "1c", 0.5, 0.5, 0.5]], "relaxed_in": "r²SCAN", "starting_structure": "an ordered model of a disordered alloy, made by putting other elements into a structure from the Materials Project or the Crystallography Open Database and relaxing it with the learned potential PET-OMat"}, "values": {"highest_mode_slope_cm-1_per_GPa": 5.2, "highest_mode_gruneisen_parameter": 1.19, "least_gruneisen_parameter_of_modes_from_50_cm-1": -0.8, "modes": [{"frequency_cm-1": 95, "symmetry": "E", "allowed_in": "Raman and infrared", "gruneisen_parameter": -0.8, "slope_cm-1_per_GPa": -1.0, "kinetic_energy_and_motion": "Ga 71%, As 17%"}, {"frequency_cm-1": 244, "symmetry": "A1", "allowed_in": "Raman", "gruneisen_parameter": 0.99, "slope_cm-1_per_GPa": 3.0, "kinetic_energy_and_motion": "Ga 100%"}, {"frequency_cm-1": 255, "symmetry": "B2", "allowed_in": "Raman and infrared", "gruneisen_parameter": 1.22, "slope_cm-1_per_GPa": 3.9, "kinetic_energy_and_motion": "As 69%, Ga 26%; stretches Ga–As"}, {"frequency_cm-1": 265, "symmetry": "E", "allowed_in": "Raman and infrared", "gruneisen_parameter": 1.37, "slope_cm-1_per_GPa": 4.6, "kinetic_energy_and_motion": "As 52%, Ga 47%; stretches Ga–As"}, {"frequency_cm-1": 347, "symmetry": "E", "allowed_in": "Raman and infrared", "gruneisen_parameter": 1.43, "slope_cm-1_per_GPa": 6.2, "kinetic_energy_and_motion": "P 75%, Ga 25%; stretches Ga–P"}, {"frequency_cm-1": 350, "symmetry": "B2", "allowed_in": "Raman and infrared", "gruneisen_parameter": 1.19, "slope_cm-1_per_GPa": 5.2, "kinetic_energy_and_motion": "P 82%, Ga 18%; stretches Ga–P"}], "bulk_modulus_GPa": 80, "percent_change_of_axes_for_1_percent_of_volume": {"a": 0.34, "c": 0.33}}, "ground_state": {"method": "r²SCAN", "program": "dft", "energy_above_hull_meV_per_atom": 8, "magnetic_order": "none"}, "notes_on_the_results": {"notes": ["A separate calculation of its harmonic spectrum, by frozen waves, found no imaginary mode at its own wavevectors."]}, "run_times": {"this_property": ["r²SCAN relaxation in a fixed cell, 5 runs (4 atoms, 490 k-points): from 6 s (1 step) to 9 s (2 steps) on 4 vCPUs (AMD EPYC), summing to 39 s.", "r²SCAN DFPT Γ-point phonons with their ground state, 3 runs (4 atoms, 245 k-points): 16 to 21 s each on 4 vCPUs (AMD EPYC), summing to 58 s.", "Together these used 6.5 vCPU-minutes."]}}